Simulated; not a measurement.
{"formula": "Mg2IrZn3", "space_group": "R-3m", "property": "optical response and colour of a metal", "method": {"name": "r²SCAN", "program": "dft", "known_error": "In our tests on 21 metals, its reflectance near 633 nm missed the measured one by 4 percentage points in the median, but by 19 to 28 in copper, TiN and AuAl₂, and in an earlier test by 38 in VN."}, "notes": ["The spectrum is that of independent particles, without local fields or spin–orbit coupling. The free electrons' damping isn't calculated, but taken as 0.1 eV. The transitions between bands are smeared by 0.1 eV, and their lifetimes, which would smooth peaks and dips, are left out.", "A reflectance is a flat surface's at normal incidence, and the colour is that of its mirror reflection in daylight. They and ε are means over polarisations. The film is free-standing and has that mean ε, and the sunlight is AM1.5G. The sphere is far smaller than the wavelength, and a value for a range is a mean over photon energy. The dip is the lowest clear local minimum from 390 to 750 nm, and its place is only rough.", "The lowest plasmon is taken as the first energy at which ε₁ rises through zero with an ε₂ under 2, or under 5 if that zero is sharp. The strongest peak of energy loss can lie far higher. Over 8 eV ε₁ often grazes zero, so the plasmon can be many eV wide, and another zero could have counted. Its energy hasn't been tested against measurement."], "values": {"unscreened_plasma_energy_of_free_electrons_eV": 4.48, "least_unscreened_plasma_energy_over_polarisations_eV": 4.37, "polarisation_of_plasmon_and_onset": "none, as they are those of the mean ε", "lowest_plasmon_eV": 14.85, "interband_onset_eV": null, "reflectance_percent": {"450 nm": 50, "550 nm": 53, "633 nm": 54, "650 nm": 54}, "permittivity_at_633_nm": {"ε1": 0.49, "ε2": 20}, "dip_in_reflectance": {"wavelength_nm": 400, "reflectance_percent": 48}, "interband_ε2": {"0.5 eV": 41, "0.75 eV": 29, "1 eV": 24, "1.25 eV": 23, "1.5 eV": 23, "2 eV": 19, "3 eV": 15, "5 eV": 8.3}, "colour_CIELAB": {"L*": 77, "a*": 0, "b*": 3, "C*": 3}, "sunlight_absorbed_by_an_opaque_piece_percent": 44, "daylight_through_a_10_nm_film_percent": 24, "width_of_hyperbolic_range_eV": 0.0, "absorption_of_a_small_sphere_in_water_um2_per_um3": {"400 to 700 nm": 15, "700 to 1350 nm": 5.8}, "mean_interband_ε2_from_800_to_2500_nm": 27}, "structure": {"cell": {"a": 5.054, "c": 12.712}, "sites": [["Mg", "6c", 0, 0, 0.3669], ["Ir", "3a", 0, 0, 0], ["Zn", "9d", 0.5, 0, 0.5]], "relaxed_in": "r²SCAN", "starting_structure": "a calculated one from the Alexandria database"}, "ground_state": {"method": "r²SCAN", "program": "dft", "energy_above_hull_meV_per_atom": 0, "magnetic_order": "none"}, "notes_on_the_results": {"notes": ["The free electrons' plasma energy is 4.48 eV (4.4 across c and 4.7 along c). The mean ε₁ first rises through zero at 1.17 eV, but with an ε₂ of 23 that is too damped to count as a plasmon. The lowest zero that is sharp, or has little loss, is the plasmon at 14.85 eV.", "The mean ε₂ of the transitions between bands is already over 1 at 0.3 eV, the lowest energy that is looked at, so no onset is given. A clear window, in which it stays under 1 just above the plasmon, is looked for only where the plasmon lies under 5 eV.", "At 633 nm, by axis, ε is −2.1 + 19i across c and 5.6 + 21i along c. Depending on the polarisation, it reflects 55% across c and 51% along c, a contrast of 4 points.", "The absorption of a small sphere of it in water has no strong, clear peak between 0.5 and 5 eV, but rises to 65 μm² per μm³ by 5 eV. The sphere's plasmon needs ε₁ near −3.5 and a small ε₂.", "From 1.61 eV to 2.56 eV, ε₁ is negative for one polarisation and positive for another, and that is the widest of several such stretches. But to count as hyperbolic it has to be larger in size than ε₂ in both, and no such range is 0.05 eV wide. Within that stretch it comes nearest at 2.36 eV, where ε is −1.9 + 16i across c and 3.3 + 21i along c."]}, "run_times": {"this_property": ["r²SCAN single point with independent-particle optics (6 atoms, 9×9×9 k-mesh, 34 empty bands, k·p interpolation between the k-points): 7.5 min on 4 vCPUs (AMD EPYC)."]}}